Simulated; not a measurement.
{"formula": "MoNiP", "space_group": "P-62m", "property": "surface energy and work function", "of": {"face": "(1 0 -1 0)", "termination": "Mo, with P at 0.41 Å beneath it as cut"}, "method": {"name": "r²SCAN on a slab", "program": "dft", "known_error": "In our r²SCAN tests, work functions were 0.2 eV too low on average and up to 0.7 (37 faces of 16 crystals), and five elements' mean surface energies within 21% of measurement; compounds' are untested."}, "notes": ["The slab has no spin, so any moment that Ni would take up at the face is left out.", "The surface stress is rough: in our test on one face of a metal, it went from 0.8 to 1.9 N/m with the mesh and the thickness.", "The cut breaks 18.4 Mo–Mo (3.03 Å), 18.4 Mo–Ni (2.70 Å), 18.4 Mo–P (2.56 Å) and 9.2 Ni–P (2.22 Å) bonds per nm², for the two new faces together.", "The slab is bare and stoichiometric. A learned potential (PET-OMat) chose its cut and starting positions, from which r²SCAN relaxed it. A reconstruction may have been missed, and no other thickness was tried."], "caution": "The crystal's structure or ground state is in some doubt; see the notes after the results.", "values": {"surface_energy_J_per_m2": 2.21, "work_function_eV": 4.2, "tensile_surface_stress_averaged_over_directions_N_per_m": 3.4, "outer_atoms_move_out_from_slab_middle_A": {"Mo": -0.2}}, "structure": {"cell": {"a": 5.809, "c": 3.735}, "sites": [["Mo", "3f", 0.414, 0, 0], ["Ni", "3g", 0.7492, 0, 0.5], ["P", "1a", 0, 0, 0], ["P", "2d", "1/3", "2/3", 0.5]], "relaxed_in": "r²SCAN", "starting_structure": "a measured one from the Crystallography Open Database", "slab": {"atoms": 27, "thickness_A": 15.1, "surface_cell": {"a": 3.73, "b": 5.81, "gamma": 90.0}}}, "ground_state": {"method": "r²SCAN", "program": "dft", "energy_above_hull_meV_per_atom": 0, "magnetic_order": "none"}, "notes_on_the_results": {"notes": ["The remaining notes are on the crystal's structure and ground state.", "Learned potentials relaxed some other structures of this formula and put them higher, and DFT didn't calculate them, so one may still be lower."]}, "run_times": {"this_property": ["The learned potential PET-OMat, first guess at the structure, which DFT may not use (9 atoms): 10 s on 4 vCPUs (AMD EPYC).", "The learned potential PET-OMat, screening and relaxations of candidate slabs, 3 runs (at most 112 atoms): from 34 s (1 face) to 3.0 min (11 faces) on 16 vCPUs, summing to 4.3 min.", "r²SCAN relaxation in a fixed cell (45 atoms, 36 k-points, cell with vacuum, 5 steps): 6 s on one H100 GPU.", "r²SCAN relaxation in a fixed cell, 2 runs (27 atoms, cell with vacuum, 5 steps): 22 s (49 k-points) and 58 s (70 k-points) on 16 vCPUs (AMD EPYC).", "r²SCAN single point, 4 runs: from 25 s (9 atoms, 1,800 k-points) to 6.7 min (45 atoms, 64 k-points, cell with vacuum) on 4 vCPUs, summing to 10 min.", "r²SCAN single point, 2 runs (27 atoms, cell with vacuum): 22 s (100 k-points) and 62 s (150 k-points) on 16 vCPUs (AMD EPYC).", "Together these used 2.6 vCPU-hours and 6 s of an H100.", "These runs were for 3 cuts of its faces together."]}}